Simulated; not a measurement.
{"formula": "ScVZn4", "space_group": "F-43m", "property": "Bader charges", "method": {"name": "r²SCAN, with Bader's analysis of the density", "program": "our DFT code", "known_error": "In our tests on over 100 crystals, our DFT code's and VASP's mean charges of an element differed by 0.01 e in the median, and by about 0.3 e at most, in perchlorates, where our DFT code's match a calculation with all the electrons."}, "notes": ["A Bader charge is not an oxidation state: in a salt it's usually smaller, and in an alloy it also counts how the atoms share the space.", "Our own script averages the atoms' charges, and gives any maximum of the density on a bond between two like atoms of a non-metal or metalloid to those atoms.", "Electrons between the atoms, as in an electride, count as an atom's unless the density has a maximum there.", "The remaining notes are on the crystal's structure and ground state.", "r²SCAN can give a metal moments that are too large, or that the real one lacks, and can choose the wrong order."], "values": {"mean_charges_e": {"Sc": 1.49, "V": 0.6, "Zn": -0.52}, "mean_basin_volumes_Å3": {"Sc": 11.6, "V": 15.1, "Zn": 16.3}}, "structure": {"cell": {"a": 7.162}, "sites": [["Sc", "4a", 0, 0, 0], ["V", "4c", 0.25, 0.25, 0.25], ["Zn", "16e", 0.6246, 0.6246, 0.6246]], "relaxed_in": "r²SCAN", "starting_structure": "a calculated one from the Alexandria database"}, "ground_state": {"method": "r²SCAN", "program": "our DFT code", "energy_above_hull_meV_per_atom": 0, "magnetic_order": "ferromagnetic"}, "run_times": {"this_property": ["Our DFT code, r²SCAN single point with Bader charges (6 atoms, 1,024 k-points, spin-polarised): 29 s on 4 vCPUs (AMD EPYC)."]}}